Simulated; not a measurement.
{"formula": "Te", "space_group": "P3_121", "property": "a dopant's or impurity's charge states, levels and formation energy", "of": {"defect": "interstitial Zn"}, "series": ["Guests between the atoms in Te (P3_121)", "Zn between the atoms in different crystals"], "results": {"r²SCAN+rVV10": {"method": {"name": "r²SCAN+rVV10 supercell at one k-point, searched from several starting structures in PBEsol, corrected for its size, and set against HSE06's band edges, with the energies of the states that are stable or nearly so from a larger supercell of 117 atoms at four k-points", "program": "VASP 6.6.1 for the supercells and the alignment of the band edges, and our DFT code for the host's permittivities, gap in HSE06 and competing phases, with our own scripts for the search, the relaxations and the size correction", "known_error": "As it's run here, against 10 measured levels of interstitials (all in Si or Ge), this method was 0.08 eV off on average, or 7% of the gap (18% at worst), where guessing mid-gap is 27% off. Any that it didn't find in the gap (2) count as at its edge. That passed our mark. For impurities of all sorts it missed our pass mark in Ge, since it lacked over a fifth of the levels and it often mistook the change from one guest to another: 29 levels were 24% of the gap off on average, and mostly too high. The tests of the method as it's run here weren't blind: the calculation, and our rules for which values count, were refined after results on those cases had been seen, though nothing was fitted to them. Formation energies were checked only for 8 interstitial 3d metals in Si, and were 0.43 eV (16%) from measured ones on average, and mostly too low.", "formation_energies": "They are VASP's, all lowered by 0.04 eV, which is our DFT code's difference from it on single points at a charge of +2, each with its own elements. That is because VASP's PAW files here are lighter."}, "values": {"host_band_gap_in_HSE06_eV": 0.61, "stable_charges": [2, 0], "further_charges_may_be_stable": true, "transition_levels": [{"charges": "+2/0", "above_valence_band_eV": 0.41, "below_conduction_band_eV": 0.2}], "formation_energy_with_fermi_level_at_valence_band_top_eV": {"+2": 1.02, "+1": 1.51, "0": 1.83}, "formation_energy_with_fermi_level_in_mid_gap_eV": 1.63, "growth_for_these_energies": {"favours_the_defect": "most", "chemical_potentials_from_elements_at_0_K_eV": {"Zn": -1.07}, "in_equilibrium_with": ["solid ZnTe from the Materials Project"]}}, "bader_charges": {"method": "Bader's partition of r²SCAN+rVV10's density in our DFT code, on VASP's structures and spins, in units of e. They are usually much smaller than formal charges.", "by_the_cell's_charge": {"+2": {"guest": 0.57, "nearest_neighbours": [{"element": "Te", "count": 5, "mean_charge": -0.08, "in_the_perfect_crystal": 0.0}]}, "0": {"guest": 0.5, "nearest_neighbours": [{"element": "Te", "count": 4, "mean_charge": -0.17, "in_the_perfect_crystal": -0.01}]}}}, "second_code": {"method": "Our DFT code repeated the stable states in r²SCAN+rVV10 as single points on VASP's structures and spins, with its own PAW files and its own energies of the elements. It then searched each for a lower electronic state, with the spin free and the atoms held. The structures, the band edges, any change in a larger supercell and any hydrogen-like estimate are taken from the first calculation, so those aren't checked.", "levels_above_valence_band": {"(+2/0)": {"VASP_eV": 0.41, "dft_eV": 0.42, "difference_as_percent_of_the_gap": 1.6}}, "formation_energy_from_the_elements_in_mid_gap": {"VASP_eV": 0.6, "dft_eV": 0.56, "difference_as_percent": -6.0}, "search_by_charge": {"+2": "It found no state more than 0.05 eV lower.", "0": "It found no state more than 0.05 eV lower."}}}, "HSE06": {"method": {"name": "HSE06 supercell at one k-point, with the atoms relaxed from where r²SCAN+rVV10 left them after a search in PBEsol, and corrected for its size, with r²SCAN+rVV10's changes of energy in a larger supercell of 117 atoms at four k-points", "program": "Our DFT code, after the semilocal runs in VASP 6.6.1, with our own scripts for the search, the relaxations and the size correction", "known_error": "As it's run here, against 9 measured levels of interstitials (all in Si or Ge), this method was 0.13 eV off on average, or 12% of the gap (28% at worst), where guessing mid-gap is 26% off. Any that it didn't find in the gap (2) count as at its edge. That missed our pass mark, since it lacked over a fifth of the levels. It gave no value for 1 more. For impurities of all sorts it missed our pass mark in Ge, since it lacked over a fifth of the levels and it often mistook the change from one guest to another: 30 levels were 24% of the gap off on average, and mostly too high. The tests of the method as it's run here weren't blind: the calculation, and our rules for which values count, were refined after results on those cases had been seen, though nothing was fitted to them."}, "values": {"host_band_gap_eV": 0.61, "stable_charges": [2, 0], "further_charges_may_be_stable": true, "transition_levels": [{"charges": "+2/0", "above_valence_band_eV": 0.37, "below_conduction_band_eV": 0.24}]}}, "DD-RSH-CAM": {"method": {"name": "DD-RSH-CAM supercell at one k-point, with the atoms relaxed from where r²SCAN+rVV10 left them after a search in PBEsol, and corrected for its size, with r²SCAN+rVV10's changes of energy in a larger supercell of 117 atoms at four k-points", "program": "Our DFT code, after the semilocal runs in VASP 6.6.1, with our own scripts for the search, the relaxations and the size correction", "known_error": "As it's run here, against 9 measured levels of interstitials (all in Si or Ge), this method was 0.23 eV off on average, or 20% of the gap (54% at worst), and mostly too high, where guessing mid-gap is 26% off. Any that it didn't find in the gap (2) count as at its edge. That missed our pass mark, since it lacked over a fifth of the levels. It gave no value for 1 more. For impurities of all sorts it missed our pass mark in Ge, since it lacked over a fifth of the levels and it often mistook the change from one guest to another: 30 levels were 23% of the gap off on average, and mostly too high. The tests of the method as it's run here weren't blind: the calculation, and our rules for which values count, were refined after results on those cases had been seen, though nothing was fitted to them."}, "values": {"host_band_gap_eV": 0.41, "stable_charges": [2, 0], "further_charges_may_be_stable": true, "transition_levels": [{"charges": "+2/0", "below_conduction_band_eV": 0.12}]}}}, "formation_energy_from_the_elements_in_mid_gap": {"about": "The guest comes from its element at 0 K, and any atom that it replaces returns to its own, so no compound limits their chemical potentials. The Fermi level is in the middle of HSE06's gap, and each method has its own lowest charge there. The elements have r²SCAN's structures and magnetic orders in each method, but for weak moments and moves worth under 0.05 eV, and any change that r²SCAN found in a larger supercell is added in each. Unless it's noted otherwise, the r²SCAN and rev-vdW-DF2 values are VASP's, shifted by our DFT code's difference from it on single points in r²SCAN. The HSE06 value comes from the same code and supercells as its levels, with no dispersion forces. The rev-vdW-DF2 value comes from single points in VASP on r²SCAN's structures and spins, at each charge within 0.5 eV of the lowest in r²SCAN. HSE06's and rev-vdW-DF2's formation energies haven't been checked against measurements.", "r²SCAN+rVV10": {"program": "VASP, shifted towards our DFT code", "charge": 2, "energy_eV": 0.56}, "HSE06": {"program": "our DFT code", "charge": 2, "energy_eV": 0.6, "by_charge_with_fermi_level_at_valence_band_top_eV": {"+2": -0.01, "0": 0.72}}, "rev-vdW-DF2": {"program": "VASP, shifted towards our DFT code", "charge": 2, "energy_eV": 0.54}, "agreement": {"on_the_sign": "they agree", "spread_eV": 0.06, "spread_as_percent_of_the_mean_size": 11}}, "explaining_quantities": {"about": "These are for the first supercell, and the charges that came out stable, except those whose energy is only an estimate. Each functional relaxes from the last one's structure, and stops once it's predicted to gain under 8 meV more (16 in r²SCAN, after its first step), so distances may be a few hundredths of an Å off its own minimum, or still the last one's. One k-point can split bonds that should be equal, by as much as 6% for a soft centre in a narrow gap, and so a splitting of that size doesn't show a real distortion. A guest's move off its site may be false too. Orbitals are Kohn–Sham ones at the supercell's one k-point, which misses the band edges, and count from that functional's own valence-band top with no correction for the cell's charge, so they aren't transition levels. The nearest atoms needn't all be bonded.", "host_band_edges_on_r²SCAN+rVV10's_structure_with_the_mean_potentials_aligned": {"r²SCAN+rVV10": {"valence_band_top_eV": 0.0}, "HSE06": {"valence_band_top_eV": -0.22, "conduction_band_bottom_eV": 0.39}}, "host_static_permittivity_in_r²SCAN_principal_values": [36.9, 36.9, 52.2], "r²SCAN+rVV10": {"moments_and_shares": "within VASP's atomic spheres", "by_charge": {"+2": {"nearest_atoms_Å": {"Te": [2.59, 2.69, 2.71, 2.75, 3.02]}, "largest_move_of_a_host_atom_Å": 0.56, "the_cell's_moment_μB": 0, "highest_filled_orbital": {"eV": -0.33, "percent_on_the_guest": 0}, "lowest_empty_orbital": {"eV": 0.57, "percent_on_the_guest": 2}}, "0": {"nearest_atoms_Å": {"Te": [2.53, 2.54, 2.65, 3.0]}, "largest_move_of_a_host_atom_Å": 1.39, "the_cell's_moment_μB": 0, "highest_filled_orbital": {"eV": -0.23, "percent_on_the_guest": 2}, "lowest_empty_orbital": {"eV": 0.63, "percent_on_the_guest": 1}}}}, "HSE06": {"moments_and_shares": "Hirshfeld's and Voronoi's, in our DFT code", "by_charge": {"+2": {"nearest_atoms_Å": {"Te": [2.61, 2.7, 2.72, 2.74, 3.05, 3.26]}, "largest_move_of_a_host_atom_Å": 0.55, "the_cell's_moment_μB": 0, "highest_filled_orbital": {"eV": -0.35, "percent_on_the_guest": 0}, "lowest_empty_orbital": {"eV": 1.0, "percent_on_the_guest": 3}}, "0": {"nearest_atoms_Å": {"Te": [2.55, 2.55, 2.67, 3.04]}, "largest_move_of_a_host_atom_Å": 1.42, "the_cell's_moment_μB": 0, "highest_filled_orbital": {"eV": -0.22, "percent_on_the_guest": 2}, "lowest_empty_orbital": {"eV": 1.11, "percent_on_the_guest": 1}}}}, "DD-RSH-CAM": {"moments_and_shares": "Hirshfeld's and Voronoi's, in our DFT code", "by_charge": {"+2": {"nearest_atoms_Å": {"Te": [2.63, 2.73, 2.74, 2.78, 3.05, 3.28]}, "largest_move_of_a_host_atom_Å": 0.59, "the_cell's_moment_μB": 0, "highest_filled_orbital": {"eV": -0.34, "percent_on_the_guest": 0}, "lowest_empty_orbital": {"eV": 0.75, "percent_on_the_guest": 2}}, "0": {"nearest_atoms_Å": {"Te": [2.57, 2.58, 2.69, 3.04]}, "largest_move_of_a_host_atom_Å": 1.42, "the_cell's_moment_μB": 0, "highest_filled_orbital": {"eV": -0.22, "percent_on_the_guest": 2}, "lowest_empty_orbital": {"eV": 0.82, "percent_on_the_guest": 1}}}}}, "structure": {"host": {"relaxed_in": "r²SCAN+rVV10", "relaxed_by": "our DFT code", "cell": {"a": 4.472, "c": 5.946}, "sites": [["Te", "3a", 0.2642, 0, "1/3"]], "starting_structure": "a measured one from the Crystallography Open Database"}, "defect_in_r²SCAN+rVV10": {"supercell_vectors_Å": [[-13.417, 0.0, 0.0], [-6.708, -11.619, 0.0], [-6.708, 3.873, 11.891]], "the_16_nearest_atoms_from_the_guest_by_charge_Å": {"+2": [["Te", 2.18, 1.33, -0.43], ["Te", 1.09, -1.83, 1.64], ["Te", -0.52, -1.07, -2.43], ["Te", -2.55, 1.01, -0.17], ["Te", -0.86, 2.21, 1.87], ["Te", -0.69, -3.18, -0.36], ["Te", -0.58, -0.82, 3.71], ["Te", -3.21, -1.87, 1.71], ["Te", 1.83, 3.39, -2.45], ["Te", -2.61, 3.1, -2.3], ["Te", 3.71, 2.24, 1.83], ["Te", 4.1, -0.86, -2.29], ["Te", -0.9, 2.04, -4.24], ["Te", 1.43, -1.94, -4.29], ["Te", -0.44, 4.91, -0.31], ["Te", 4.02, -2.92, -0.26]], "0": [["Te", -0.05, 0.69, 2.44], ["Te", -2.18, -0.96, -0.88], ["Te", 2.39, -0.87, -0.76], ["Te", 0.05, 2.92, -0.67], ["Te", -2.24, 1.14, -2.81], ["Te", 0.02, -2.69, -2.77], ["Te", 2.44, 1.24, -2.77], ["Te", 0.09, -2.69, 3.23], ["Te", 1.8, -3.72, 1.24], ["Te", -2.7, 0.97, 3.26], ["Te", 2.86, 1.19, 3.29], ["Te", 4.4, 0.09, 1.25], ["Te", 1.93, 4.0, 1.27], ["Te", -0.26, 0.21, -4.63], ["Te", -2.64, -3.78, 1.22], ["Te", 0.01, -4.79, -0.76]]}}}, "notes": {"on all the methods": ["Charges from +2 to 0 were calculated, in a supercell of 54 atoms whose images lie 13.4 Å apart. There, at one mean-value k-point, away from Γ, VASP relaxed 37 defect structures with PBEsol, and then, with r²SCAN+rVV10, the best at each charge that the defect held. A relaxation stops, often at its first step in the second functional, once it is predicted to gain under 4 meV more in the first or 8 meV in the second (16 after its first step), and that gain is counted. One that runs out of steps may have up to 50 meV left. The size correction (after Kumagai and Oba) uses a static permittivity of 37 to 52 by axis. Across a direct gap of only 0.37 eV that permittivity may be too large, and so the correction too small. It may also be unconverged. Of the structures in PBEsol, 28 began from random places, at charges of +2, +1 and 0, and four of these came to no usable end. Where PBEsol left other forms near the best there, the lowest few were relaxed in r²SCAN+rVV10 too. Last, one in PBEsol began from the best structure of a nearby charge. That stage, with its finds carried to nearby charges, lowered the first supercell's own state by 0.10 eV at +1 and 0.20 eV at 0. Since the first supercell's size can decide between close structures, one more of them, at a charge of 0, was relaxed in r²SCAN+rVV10 in a larger one too. No clearly lower state came of that.", "Only its likeliest places and some random ones were calculated, so a lower one may have been missed.", "A guest that takes a host atom's site, and leaves that atom between the others, can count as this defect too, but the search often misses such forms. The values aren't compared with those of the two as separate defects, which may cost less.", "Only the nearest neighbours are listed, so longer bonds may be left out.", "Every value leaves out spin–orbit coupling, which in r²SCAN+rVV10 narrows the host's gap by 0.18 eV (56%).", "The host was relaxed with its symmetry kept. On a coarser k-mesh that both codes took, VASP's gap with the supercell's PAW files differs from our DFT code's in HSE06 by −0.056 eV (−9.1%), and in DD-RSH-CAM by −0.037 eV (−9.0%). The conduction-band bottom is set by our DFT code's gap, so depths below it from VASP's cells would change by as much against VASP's own.", "DD-RSH-CAM's share of exact exchange comes from the electronic permittivity in r²SCAN, and wasn't made self-consistent. Fitted to the screening in the random-phase approximation on r²SCAN's bands, its inverse range is 1.17 Å⁻¹.", "Spin–orbit coupling closes the host's gap in r²SCAN, or nearly does, and may invert its bands, so that gap's change may understate how far the edges move.", "The search can still miss a lower structure. In 91 settled defects of a random sample, twelve further random starting structures at each charge that they held lowered the least energy at some Fermi level by over 0.1 eV in 11, in r²SCAN's first supercell. The median of those falls was 0.4 eV (17% of the gap), and the largest 1.9 eV. Counting unstable charges too, 27 of 424 states fell by over 0.1 eV. This record's values include no such further random structures.", "At a charge of +1 and 0, the stage with random starts replaced the search's earlier state, for a gain of under 0.5 eV. That earlier state may not have gone on to any larger supercell or hybrid, where it could be the lower. ", "To scale any error here, 0.1 eV is 16% of this crystal's gap in HSE06. The tests and other runs of ours that the methods' notes cite mostly used earlier builds of the programs."], "on r²SCAN+rVV10": ["Aligned by the mean electrostatic potential, HSE06's valence-band top lies 0.22 eV below r²SCAN+rVV10's, and its conduction-band bottom 0.10 eV above r²SCAN+rVV10's, whose gap is 0.29 eV with the supercell's settings. Unless it is said below, a deep level stays put while those edges move, so its depth changes by that edge's shift.", "With r²SCAN+rVV10, VASP also relaxed the states that are stable or nearly so in a larger supercell, of 117 atoms whose images lie 17.2 Å apart, and corrected them likewise. That changed their energies by −0.01 eV at +2, −0.02 eV at +1 and +0.05 eV at 0. In that cell they and the perfect crystal were last relaxed with four k-points in place of one, which by itself changed their energies by up to 0.01 eV. The results include those changes, while the structures and the relaxation that follows a capture are the first cell's. Any other charge takes the change of the nearest one that was repeated. Counting from the valence-band top, the first cell alone gave (+2/0) at 0.38 eV.", "The level (+2/0) takes more than one electron at once, but there the charge +1 lies 0.08 eV higher, so near that a negative U isn't shown.", "At a charge of +2, it has 5 Te at 2.59 to 3.02 Å. At a charge of 0, it has 4 Te at 2.53 to 3.00 Å, and one Te atom has moved 1.4 Å away from it.", "From its element at 0 K, whatever else that would form, it costs 1.07 eV less.", "At a charge of 0 the defect can capture a hole from the valence-band top, which frees 0.33 eV. Its luminescence isn't settled, since with the atoms held the charge of +1 didn't stay on the defect, so these numbers are only for information. The atoms then rearrange, by 27.5 amu^½ Å in mass-weighted distance, and give 0.29 eV to phonons, so the emission peaks at 0.04 eV. An atom moves by 1.5 Å or more, even to the nearest copy of the final structure. Any error in HSE06's gap passes into these energies. So this capture's relaxation probably includes a step from one well to another, which one pair of parabolas doesn't describe, and no phonon energy, Huang–Rhys factor, barrier or width is given. This capture is at the level (+1/0), 0.33 eV above the valence-band top and 0.29 eV below the conduction-band bottom. That isn't among the levels above, since the state at a charge of +1 misses being stable by 0.08 eV where it comes nearest. In that state, with one unpaired electron and 32% of the atoms' spin on one Te, it has 4 Te at 2.56 to 2.71 Å, and one Te atom has moved 0.9 Å away from it.", "No run was made at a negative charge, since the search stops where PBEsol shows no level of the defect's own for more electrons, so such a state isn't ruled out.", "The chemical potentials rest on energies at 0 K in r²SCAN+rVV10, by our DFT code, of the elements, the host and any competing phases, each relaxed within its symmetry and searched for lower magnetic states in small cells. Those phases were picked from lists of known and predicted crystals by earlier calculations and learned potentials' estimates, so one may have been missed. Unmeasured cells that seem to be only the host with a little of the guest weren't counted."], "on HSE06": ["Our DFT code then relaxed the perfect cell and three of the defect's structures in HSE06, on the same lattice but without dispersion forces. The perfect cell's atoms moved by up to 0.03 Å, which gained 0.22 eV, and the defect's structures were given the same moves beforehand. The valence-band top and the gap of 0.61 eV are HSE06's by our DFT code for the crystal's own cell, whose atoms were relaxed likewise, but on a k-mesh and with its symmetry kept. That hardly changed the gap.", "At each structure's end our DFT code searched for a lower electronic state, with the net spin free. The atoms were held in that search, so it can miss a state that is lower only once they have moved. For the states that count it found none more than 0.03 eV lower.", "With r²SCAN+rVV10, VASP also relaxed the states that are stable or nearly so in a larger supercell, of 117 atoms whose images lie 17.2 Å apart, and corrected them likewise. That changed their energies by −0.01 eV at +2, −0.02 eV at +1 and +0.05 eV at 0. In that cell they and the perfect crystal were last relaxed with four k-points in place of one, which by itself changed their energies by up to 0.01 eV. HSE06 wasn't run in that cell, and its energies at those charges are given the same changes. Any other charge takes the change of the nearest one that was repeated.", "As the Fermi level rises through the gap, the defect's charge goes from +2 to 0. (+2/0) lies 0.37 eV above the valence-band top and 0.24 eV below the conduction-band bottom. It takes more than one electron at once (negative U), and there the charge +1 lies 0.17 eV higher. No negative state was found to be stable in the gap.", "Counting from the valence-band top, the study from r²SCAN+rVV10's energies, in the same gap, has (+2/0) at 0.41 eV.", "At a charge of +2, it has 5 Te at 2.61 to 3.05 Å. At a charge of 0, it has 4 Te at 2.55 to 3.04 Å, and one Te atom has moved 1.4 Å away from it.", "The defect's own relaxation in HSE06 gained 0.02 eV at +2, 0.05 eV at +1 and 0.03 eV at 0.", "The following capture's numbers are only for information, and aren't settled, since one of its two states isn't counted as stable. At a charge of +1 the defect can capture an electron from the conduction-band bottom, which frees 0.41 eV. Its luminescence isn't settled, since too much of its relaxation depends on how the final state lies in the supercell, so these numbers are only for information. The atoms then rearrange, by 28.1 amu^½ Å in mass-weighted distance, and give 0.47 eV to phonons, which is more than that, so it gives off no light. An atom moves by 1.5 Å or more, even to the nearest copy of the final structure. By the forces that set off that motion, the phonons' mean energy is 6 meV, and so the Huang–Rhys factor is 76. The two states' parabolas cross 0.00 eV up, which is the classical barrier to capture without light. Any error in HSE06's gap passes into these energies. The two charges' structures weren't found in matching places and orientations, and copies that are alike in the crystal can differ in energy in this supercell at its one k-point. So the final state was relaxed again from its copy nearest the initial structure, and ended 0.20 eV higher. The relaxation above is to the state as first found, and is unsure by at least that difference, which is 43% of it. This capture is at the level (+1/0), 0.20 eV above the valence-band top and 0.41 eV below the conduction-band bottom. That isn't among the levels above, since the state at a charge of +1 misses being stable by 0.17 eV where it comes nearest. In that state, with one unpaired electron and 38% of the atoms' spin on one Te, it has 4 Te at 2.57 to 2.75 Å, and one Te atom has moved 0.9 Å away from it.", "No run was made at a negative charge, since the search stops where PBEsol shows no level of the defect's own for more electrons, so such a state isn't ruled out."], "on DD-RSH-CAM": ["Our DFT code then relaxed the perfect cell and three of the defect's structures in DD-RSH-CAM, on the same lattice but without dispersion forces. The perfect cell's atoms moved by up to 0.01 Å, which gained 0.02 eV, and the defect's structures were given the same moves beforehand. The valence-band top and the gap of 0.41 eV are DD-RSH-CAM's by our DFT code for the crystal's own cell, whose atoms were relaxed likewise, but on a k-mesh and with its symmetry kept. That hardly changed the gap. DD-RSH-CAM's share of exact exchange falls from 100% at short range to 3% at long range, which is the inverse of the crystal's electronic permittivity, and is half way between at 0.4 Å.", "At each structure's end our DFT code searched for a lower electronic state, with the net spin free. The atoms were held in that search, so it can miss a state that is lower only once they have moved. For the states that count it found none more than 0.03 eV lower.", "With r²SCAN+rVV10, VASP also relaxed the states that are stable or nearly so in a larger supercell, of 117 atoms whose images lie 17.2 Å apart, and corrected them likewise. That changed their energies by −0.01 eV at +2, −0.02 eV at +1 and +0.05 eV at 0. In that cell they and the perfect crystal were last relaxed with four k-points in place of one, which by itself changed their energies by up to 0.01 eV. DD-RSH-CAM wasn't run in that cell, and its energies at those charges are given the same changes. Any other charge takes the change of the nearest one that was repeated.", "As the Fermi level rises through the gap, the defect's charge goes from +2 to 0. (+2/0) lies 0.29 eV above the valence-band top and 0.12 eV below the conduction-band bottom. It takes more than one electron at once (negative U), and there the charge +1 lies 0.12 eV higher by a hydrogen-like estimate. No negative state was found to be stable in the gap.", "Counting from the valence-band top, the study from r²SCAN+rVV10's energies, in HSE06's gap of 0.6 eV, has (+2/0) at 0.41 eV. That puts (+2/0) 0.20 eV below HSE06's conduction-band bottom.", "At a charge of +2, it has 5 Te at 2.63 to 3.05 Å. At a charge of 0, it has 4 Te at 2.57 to 3.04 Å, and one Te atom has moved 1.4 Å away from it.", "The defect's own relaxation in DD-RSH-CAM gained 0.03 eV at +2, 0.04 eV at +1 and 0.04 eV at 0.", "No run was made at a negative charge, since the search stops where PBEsol shows no level of the defect's own for more electrons, so such a state isn't ruled out. That near the valence-band top, and at so high a charge, (+2/0) may not lie in the gap at all, given the error of the correction for the cell's size."]}, "run_times": ["HSE06 single point, with a search for lower states, in our DFT code, 2 runs (54 to 55 atoms): 130 to 277 s each on 8 vCPUs (AMD EPYC).", "HSE06 relaxation, with a search for lower states, in our DFT code, 5 runs (54 to 55 atoms): 232 to 562 s each on 8 vCPUs (AMD EPYC, Intel Xeon).", "HSE06 band edges of the host in our DFT code (3 atoms): 9 s on 16 vCPUs (AMD EPYC).", "HSE06 relaxation of the host's own cell in our DFT code (3 atoms): 12 s on 8 vCPUs (AMD EPYC).", "HSE06 band edges of the host in our DFT code (3 atoms): 63 s on 8 vCPUs (Intel Xeon).", "DD-RSH-CAM single point, with a search for lower states, in our DFT code (54 atoms): 367 s on 8 vCPUs (Intel Xeon).", "DD-RSH-CAM relaxation, with a search for lower states, in our DFT code, 4 runs (54 to 55 atoms): 267 to 669 s each on 8 vCPUs (AMD EPYC, Intel Xeon).", "DD-RSH-CAM band edges of the host in our DFT code (3 atoms): 8 s on 16 vCPUs (AMD EPYC).", "DD-RSH-CAM relaxation of the host's own cell in our DFT code (3 atoms): 31 s on 8 vCPUs (Intel Xeon).", "DD-RSH-CAM band edges of the host in our DFT code (3 atoms): 37 s on 8 vCPUs (AMD EPYC).", "HSE06 single point of a reference in our DFT code (2 atoms): 15 s on 8 vCPUs (AMD EPYC).", "r²SCAN+rVV10 single point, with a search for lower states, in our DFT code, 3 runs (54 to 55 atoms): 58 to 60 s each on 8 vCPUs (AMD EPYC).", "r²SCAN+rVV10 single point of a reference in our DFT code (2 atoms): 6 s on 8 vCPUs (AMD EPYC)."]}